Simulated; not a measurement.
{"formula": "NdVO4", "space_group": "I4_1/amd", "property": "the phonon spectrum, its stability, and the vibrational entropy and zero-point energy", "method": {"name": "harmonic phonons, starting from the crystal as relaxed in r²SCAN", "program": "dft", "settings": {"functional": "PBEsol"}, "run_in": "PBEsol", "as_run": ["The crystal was first relaxed again in that method, from 14.54 to 14.34 Å³ per atom.", "The LO–TO splitting is from Born charges and ε∞ found by perturbation theory with PBEsol."], "by_quantity": ["standard entropy: PBEsol, harmonic, at 298 K, on the crystal relaxed again in that", "heat capacity: PBEsol, harmonic, at constant volume, at 298 K, on the crystal relaxed again in that", "highest phonon at Γ without LO–TO splitting: PBEsol, harmonic, on the crystal relaxed again in that"], "in_general": "Force constants come from frozen waves, after relaxing the crystal again if the functional is another, and the LO–TO splitting from Born charges. Anharmonicity is left out, so a structure that heat keeps stable can have imaginary modes. Soft modes depend strongly on the cell, and therefore on the functional. Nine in ten simple crystals' entropies lie within 6% of measured ones (76 tests; CRC Handbook; Robie and Hemingway, 1995). The DFT code gives the forces and Born charges. Our own scripts find the force constants and frequencies at the calculated wavevectors. phonopy interpolates between them, and the scripts sum over its modes.", "caveats": ["Our PAW files hold the 4f electrons of Nd in the core, as those of a trivalent ion, so its 4f moments and levels are left out unless a method treats that shell by name."]}, "notes": ["Dispersion: every mode's frequency in cm⁻¹ along three lines from Γ, in the reciprocal axes of the conventional cell, up to the wave that doubles the primitive cell. A point with * is interpolated. At ζ = 0 the modes have the field of a long wave along that line."], "structure": {"origin_choice": 2, "cell": {"a": 7.362, "c": 6.437}, "sites": [["Nd", "4a", 0, 0.75, 0.125], ["V", "4b", 0, 0.25, 0.375], ["O", "16h", 0, 0.0708, 0.2062]], "relaxed_in": "r²SCAN", "starting_structure": "a measured one from the Crystallography Open Database"}, "values": {"has_no_imaginary_phonon_by_PBEsol": true, "lowest_optical_phonon_at_Γ_(negative_if_imaginary)_by_PBEsol_in_cm⁻¹": 83, "highest_phonon_at_Γ_without_the_LO_shift_by_PBEsol_in_cm⁻¹": 885, "lowest_phonon_among_the_waves_that_double_the_cell_(negative_if_imaginary)_by_PBEsol_in_cm⁻¹": 37, "most_imaginary_phonon_(negative_or_0_if_there_is_none)_by_PBEsol_in_cm⁻¹": 0, "top_of_the_phonon_spectrum_by_PBEsol_in_cm⁻¹": 942, "mean_phonon_frequency_by_PBEsol_in_cm⁻¹": 373, "ratio_of_the_lowest_phonon_gap's_upper_edge_to_its_lower_(1_if_there_is_no_gap)_by_PBEsol": 1.11, "zero-point_energy_by_PBEsol_in_meV_per_atom": 69.4, "vibrational_entropy_at_298_K_by_PBEsol_in_J/(K·mol_of_atoms)": 20.8, "harmonic_heat_capacity_at_298_K_by_PBEsol_in_J/(K·mol_of_atoms)": 18.7}, "notes_on_the_results": {"notes": ["Harmonic phonons with PBEsol, by frozen waves at 4 distinct wavevectors, interpolated by phonopy from a superlattice that is at least 12 Å across. The crystal was first relaxed again in that method, from 14.54 to 14.34 Å³ per atom. The calculation is without spin, as the crystal had no moments in r²SCAN. The LO–TO splitting is from Born charges and ε∞ found by perturbation theory with PBEsol.", "Structure in PBEsol: {\"group\": \"I4_1/amd\", \"origin\": 2, \"cell\": {\"a\": 7.338, \"c\": 6.39}, \"sites\": [[\"Nd\", \"4a\", 0, 0.75, 0.125], [\"V\", \"4b\", 0, 0.25, 0.375], [\"O\", \"16h\", 0, 0.0702, 0.2049]]} Neighbours: Nd has 8 O (4 at 2.40 and 4 at 2.49 Å) [distorted NdO₈ triangular dodecahedron]. V has 4 O at 1.71 Å [VO₄ tetrahedron, angles 101 to 114°]. O has 1 V at 1.71 Å and 2 Nd at 2.40 and 2.49 Å. The shortest Nd–V distance is 3.19 Å.", "Stability: no mode is imaginary at the wavevectors that were calculated, and the interpolation finds none between them, though it can miss a weak instability to a uniform strain.", "At Γ the optical modes are at 83, 114 (×2), 128, 154, 156 (×2), 166 (×2), 229, 242 (×2), 245, 260, 265 (×2), 297 (×2), 326, 369 (×2), 379, 441, 446, 465, 781 (×2), 806, 812, 819 (×2), 873 and 885 cm⁻¹. That is without the field of a longitudinal wave, with which the highest is 940 cm⁻¹. The whole spectrum's top is 942 cm⁻¹.", "On the zone's boundary, where a wave doubles the cell, the lowest mode at each point is 37 cm⁻¹ at q = (0, 0, 1), 63 cm⁻¹ at q = (1/2, 0, 1/2) and 79 cm⁻¹ at q = (1/2, 1/2, 0). The softest has 61% of its kinetic energy on Nd, 21% on O and 18% on V, and moves the atoms mostly perpendicular to c. Here q is in the reciprocal axes of the conventional cell.", "Branches, with each element's share of their kinetic energy: 12 from 0 to 202 cm⁻¹ (44% Nd, 41% O, 15% V); 12 from 224 to 369 cm⁻¹ (79% O, 15% V); 4 from 379 to 503 cm⁻¹ (87% O, 13% V); 8 from 776 to 942 cm⁻¹ (76% O, 24% V). The widest gap between them spans 273 cm⁻¹. The lowest gap runs from 202 to 224 cm⁻¹, and the frequency of its upper edge is 1.11 times that of its lower edge.", "The mean frequency is 373 cm⁻¹. By element it is 142 for Nd, 423 for V and 418 for O. At 298 K the root-mean-square displacement along one axis, averaged over all directions, is 0.073 Å for Nd, 0.073 Å for V and 0.103 Å for O.", "The zero-point energy is 69.4 meV per atom, and the vibrational free energy, with it, is 39 meV per atom at 298 K, −50 at 600 K and −224 at 1000 K. At 298 K the entropy is 20.8 and the heat capacity at constant volume 18.7 J/(K·mol of atoms), which is 75% of 3R. These leave out anharmonicity and thermal expansion.", "Along (ζ, 0, 0), ζ = 0: 0 (×3), 83, 114 (×2), 128, 154, 156 (×2), 166, 202, 229, 242 (×2), 245, 260, 265, 292, 297 (×2), 326, 369 (×2), 379, 441, 446, 465, 781, 806, 812, 819 (×2), 873, 885, 910; ζ = 1/2*: 27, 71, 97, 115, 125, 131, 134, 143, 152, 163, 165, 188, 229, 232, 245, 255, 258, 267, 276, 296, 306, 329, 329, 364, 398, 429, 449, 468, 780, 798, 814, 825, 848, 872, 877, 903; ζ = 1: 37 (×2), 99 (×2), 132 (×2), 151 (×2), 157 (×2), 168 (×2), 237 (×2), 254 (×2), 262 (×2), 280 (×2), 294 (×2), 355 (×2), 406 (×2), 469 (×2), 776 (×2), 830 (×2), 871 (×2), 878 (×2).", "Along (ζ, ζ, 0), ζ = 0: as above; ζ = 1/4*: 52, 60, 83, 99, 109, 123, 133, 151, 153, 159, 171, 195, 229, 232, 245, 248, 266, 266, 283, 306, 306, 315, 355, 356, 393, 440, 444, 462, 788, 803, 812, 818, 837, 875, 879, 906; ζ = 1/2: 79 (×2), 115 (×2), 137 (×2), 139 (×2), 153 (×2), 174 (×2), 228 (×2), 257 (×2), 257 (×2), 291 (×2), 327 (×2), 330 (×2), 420 (×2), 452 (×2), 798 (×2), 814 (×2), 866 (×2), 888 (×2).", "Along (0, 0, ζ), ζ = 0: 0 (×3), 83, 114 (×2), 128, 154, 156 (×2), 166 (×2), 242 (×2), 245, 260, 265 (×2), 297 (×2), 325, 326, 369 (×2), 379, 446, 448, 465, 781 (×2), 812, 819 (×2), 873, 885, 940; ζ = 1/2*: 60 (×2), 92 (×2), 101, 132 (×2), 160, 167, 176, 184 (×2), 228, 254 (×2), 254, 268, 282 (×2), 305, 312 (×2), 331 (×2), 389, 399, 446, 503, 789 (×2), 795, 813 (×2), 876, 878, 939; ζ = 1: 37 (×2), 99 (×2), 132 (×2), 151 (×2), 157 (×2), 168 (×2), 237 (×2), 254 (×2), 262 (×2), 280 (×2), 294 (×2), 355 (×2), 406 (×2), 469 (×2), 776 (×2), 830 (×2), 871 (×2), 878 (×2)."]}, "run_times": {"this_calculation": ["PBEsol single point, 11 runs (12 atoms): from 3 s (45 k-points) to 21 s (128 k-points) on 4 vCPUs, summing to 2.5 min.", "PBEsol single point, 19 runs (24 atoms, 64 k-points): 6 to 19 s each on 16 vCPUs, summing to 3.3 min.", "PBEsol relaxation (12 atoms, 45 k-points, 6 steps): 16 s on 4 vCPUs (Intel Xeon).", "PBEsol single point with band energies, 2 runs (12 atoms, 45 k-points): 4 s (bands at 9 k-points) and 8 s (bands at 60 k-points) on 4 vCPUs (Intel Xeon).", "PBEsol DFPT permittivity and Born charges with their ground state (12 atoms, 5×5×5 k-mesh): 37 s on 16 vCPUs (Intel Xeon).", "phonopy, phonon spectrum and thermal properties from given force constants (12 atoms): 4 s on 4 vCPUs (AMD EPYC).", "phonopy, phonon dispersion from given force constants (12 atoms): 2 s on 4 vCPUs (AMD EPYC).", "Together these used 75 vCPU-minutes."]}}